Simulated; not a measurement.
{"formula": "Y3Mg7Ru", "space_group": "P6_3/mmc", "property": "plasma frequency and Fermi velocity", "method": {"name": "r²SCAN", "program": "The DFT code and BoltzTraP2 26.3.1", "known_error": "In our tests on 28 metals, its plasma frequencies missed the measured ones by 13% in the median and were mostly too high, most of all in the magnets Fe and FeSn, at 1.7 and 2.6 times the measured."}, "notes": ["BoltzTraP2 interpolated the bands from 592 irreducible k-points. The sums over the Fermi surface are at 300 K, without spin–orbit coupling. The plasma frequency is Drude's, unscreened. All electrons are taken to have one mean free path λ, which isn't calculated. Correlations that make electrons heavier are left out."], "values": {"plasma_frequency_eV": 2.94, "rms_fermi_velocity_1e5_m_per_s": 3.95, "resistivity_times_mean_free_path_1e-16_ohm_m2": 24.6, "lowest_plasma_frequency_eV": 2.79, "highest_plasma_frequency_eV": 3.22, "resistivity_times_mean_free_path_along_best_axis_1e-16_ohm_m2": 21.1, "resistivity_times_mean_free_path_along_worst_axis_1e-16_ohm_m2": 26.9}, "structure": {"cell": {"a": 10.2, "c": 6.056}, "sites": [["Y", "6h", 0.1294, 0.2588, 0.25], ["Mg", "2c", "1/3", "2/3", 0.25], ["Mg", "6g", 0.5, 0, 0], ["Mg", "6h", 0.7736, 0.5472, 0.25], ["Ru", "2a", 0, 0, 0]], "relaxed_in": "r²SCAN", "starting_structure": "a calculated one from the Materials Cloud three-dimensional crystals database, as copied in the data set Massive Atomic Diversity"}, "ground_state": {"method": "r²SCAN", "program": "dft", "energy_above_hull_meV_per_atom": 0, "magnetic_order": "none"}, "notes_on_the_results": {"notes": ["The plasma frequency is 2.79 eV in the ab plane and 3.22 along c, with a root mean square of 2.94. On their own k-mesh, these sums have 0.53 states per eV and atom at the Fermi level.", "The resistivity times λ is 26.9 × 10⁻¹⁶ Ω m² in the ab plane and 21.1 along c, with a harmonic mean of 24.6."]}, "run_times": {"this_property": ["r²SCAN single point with band energies, 9 runs (22 atoms, 112 k-points): from 9 s (bands at 25 k-points) to 61 s (bands at 592 k-points) on 16 vCPUs (AMD EPYC), summing to 5.0 min.", "BoltzTraP2, band interpolation and Boltzmann transport, 5 runs (22 atoms): from 3 s (13 bands, 25 irreducible k-points) to 8 s (13 bands, 592 irreducible k-points) on 4 vCPUs (AMD EPYC), summing to 22 s.", "Together these used 81 vCPU-minutes."]}}